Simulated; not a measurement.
{"formula": "Sr2SnBiN", "space_group": "P4/mmm", "property": "electric field gradients and quadrupole couplings", "method": {"name": "r²SCAN+rVV10", "program": "dft", "known_error": "In our tests on 74 crystals, 83 quadrupole couplings of various elements lay typically 10% from the measured ones, and within 25% four times in five, though small ones can be far off."}, "notes": ["The gradients are for atoms at rest. Vzz is the tensor's principal value of largest size. A coupling is the size of eQVzz/h, for the isotope's tabulated quadrupole moment Q (Stone, IAEA, INDC(NDS)-0833, 2021, and for Bi arXiv:2503.19488). The gradients are calculated with harder PAW data than usual, which can change the gradients at elements other than Bi by about a tenth.", "Spin–orbit coupling is left out, which can move the gradients at and beside Sn and Bi. In our tests it moved some heavy elements' by next to nothing, and Bi's in Bi₂Se₃ by over half."], "caution": "Some of these results are doubtful; see the notes after them.", "values": {"sites": {"Sr": {"Vzz_1e21_V_per_m2": -13.1, "asymmetry": 0.2, "isotope": "87Sr", "quadrupole_coupling_size_MHz": 96.6, "highest_NQR_line_MHz": 16.0}, "Sn": {"Vzz_1e21_V_per_m2": -4.78, "asymmetry": 0.0}, "Bi": {"Vzz_1e21_V_per_m2": -64.5, "asymmetry": 0.0, "Vzz_axis": "along c", "isotope": "209Bi", "quadrupole_coupling_size_MHz": 658, "highest_NQR_line_MHz": 110}, "N": {"Vzz_1e21_V_per_m2": 7.33, "asymmetry": 0.0, "isotope": "14N", "quadrupole_coupling_size_MHz": 3.62, "highest_NQR_line_MHz": 2.72}}}, "structure": {"cell": {"a": 5.283, "c": 4.638}, "sites": [["Sr", "2e", 0, 0.5, 0.5], ["Sn", "1a", 0, 0, 0], ["Bi", "1c", 0.5, 0.5, 0], ["N", "1b", 0, 0, 0.5]], "relaxed_in": "r²SCAN+rVV10", "starting_structure": "a calculated one from the Alexandria database"}, "ground_state": {"method": "r²SCAN+rVV10", "program": "dft", "energy_above_hull_meV_per_atom": 99, "magnetic_order": "none"}, "notes_on_the_results": {"notes": ["By Löwdin's projections, Bi's p orbital along the axis of Vzz holds 1.37 electrons, and the two across it 1.13 each on average. These counts move charge from anions to cations, so they compare only between sites with like neighbours, and to about 0.03 electron. In our tests such counts followed large changes of a gradient, but not always those of about 10%.", "At Sr, Sn and N, a coarser mesh of k-points may change the gradient by up to a quarter, or by 0.04 × 10²¹ V/m² where it is small."]}, "run_times": {"this_property": ["r²SCAN+rVV10 single point with electric field gradients (5 atoms, 2,904 k-points, 800 eV cutoff): 15 s on 16 vCPUs (AMD EPYC).", "r²SCAN+rVV10 single point with electric field gradients (5 atoms, 1,400 k-points, 800 eV cutoff): 60 s on 4 vCPUs (Intel Xeon).", "r²SCAN+rVV10 single point (5 atoms, 686 k-points): 25 s on 4 vCPUs (Intel Xeon).", "Together these used 9.7 vCPU-minutes."]}}